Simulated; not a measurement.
{"series": "The ions of MoO₃₋ₙSₙ, in the gas", "what_changes": "the number of O ligands that S replaces, n", "about": "These values are gathered from the members' own records, and the series may have further members that aren't given here. A pair of members is compared in the methods that have both. The methods disagree on it if two put it in opposite orders, each by more than any stated margin, and it's otherwise too close to tell if one is within that margin. Signs are counted likewise. A percentage is null where the mean size is within the margin. Agreement between methods doesn't show that they're right.", "quantities": [{"quantity": "the vertical ionisation energy, in eV", "methods_and_checks": ["Single points in PySCF, in a triple-zeta basis with diffuse functions (quadruple zeta for CCSD(T)), on ωB97X-D3(BJ) structures, with a shared spin–orbit shift and, unless the value is vertical, zero-point energy. A member may never have been made. The check that follows covers only the members that are marked as within it. On 24 measured vertical ionisation energies of transition metals' compounds (d⁰ and d¹⁰ halides and oxides, metallocenes and two carbonyls), ωB97M-V is off by a mean of 0.22 eV (2.3%), which passes the limit of 5% that was set beforehand, as do its trends."], "members": [{"member": "MoO3", "note": "In the reference determinant of CCSD(T), MoO3⁺ at the neutral's structure is a mixture of spins (⟨S²⟩ is 0.93, against 0.75 for a pure doublet), which makes CCSD(T) and B2GP-PLYP-D3(BJ) less sure.", "ωB97M-V": 11.51, "PBE0-D3(BJ)": 11.37, "r²SCAN-D4": 11.27, "B2GP-PLYP-D3(BJ)": 12.0, "CCSD(T)": 11.51}, {"member": "MoO2S", "note": "In the reference determinant of B2GP-PLYP-D3(BJ), MoO2S⁺ at the neutral's structure is a mixture of spins (⟨S²⟩ is 1.04, against 0.75 for a pure doublet), which makes B2GP-PLYP-D3(BJ) less sure.", "ωB97M-V": 9.82, "PBE0-D3(BJ)": 9.8, "r²SCAN-D4": 9.75, "B2GP-PLYP-D3(BJ)": 10.17, "CCSD(T)": 9.82}, {"member": "MoOS2", "note": "In the reference determinant of CCSD(T), MoOS2⁺ at the neutral's structure is a mixture of spins (⟨S²⟩ is 0.95, against 0.75 for a pure doublet), which makes CCSD(T) and B2GP-PLYP-D3(BJ) less sure.", "ωB97M-V": 9.31, "PBE0-D3(BJ)": 9.25, "r²SCAN-D4": 9.21, "B2GP-PLYP-D3(BJ)": 9.62, "CCSD(T)": 9.35}, {"member": "MoS3", "note": "In the reference determinant of CCSD(T), MoS3⁺ at the neutral's structure is a mixture of spins (⟨S²⟩ is 0.90, against 0.75 for a pure doublet), which makes CCSD(T) and B2GP-PLYP-D3(BJ) less sure.", "ωB97M-V": 8.91, "PBE0-D3(BJ)": 8.81, "r²SCAN-D4": 8.76, "B2GP-PLYP-D3(BJ)": 9.32, "CCSD(T)": 8.87}], "agreement": {"margin": 0.05, "all methods": {"on_each_member's_sign": {"agree": 4, "disagree": 0}, "on_each_pair's_order": {"agree": 6, "disagree": 0}}, "PBE0-D3(BJ) against ωB97M-V": {"on_each_member's_sign": {"agree": 4, "disagree": 0}, "on_each_pair's_order": {"agree": 6, "disagree": 0}, "mean_difference": -0.08, "mean_absolute_difference_as_percent_of_the_mean_size": 0.8, "mean_absolute_difference_in_changes_between_members_as_percent_of_their_mean_size": 4.8}, "r²SCAN-D4 against ωB97M-V": {"on_each_member's_sign": {"agree": 4, "disagree": 0}, "on_each_pair's_order": {"agree": 6, "disagree": 0}, "mean_difference": -0.14, "mean_absolute_difference_as_percent_of_the_mean_size": 1.4, "mean_absolute_difference_in_changes_between_members_as_percent_of_their_mean_size": 6.7}, "B2GP-PLYP-D3(BJ) against ωB97M-V": {"on_each_member's_sign": {"agree": 4, "disagree": 0}, "on_each_pair's_order": {"agree": 6, "disagree": 0}, "mean_difference": 0.39, "mean_absolute_difference_as_percent_of_the_mean_size": 3.9, "mean_absolute_difference_in_changes_between_members_as_percent_of_their_mean_size": 7.2}, "CCSD(T) against ωB97M-V": {"on_each_member's_sign": {"agree": 4, "disagree": 0}, "on_each_pair's_order": {"agree": 6, "disagree": 0}, "mean_difference": 0.0, "mean_absolute_difference_as_percent_of_the_mean_size": 0.2, "mean_absolute_difference_in_changes_between_members_as_percent_of_their_mean_size": 2.9}}}, {"quantity": "the adiabatic ionisation energy, in eV", "methods_and_checks": ["Single points in PySCF, in a triple-zeta basis with diffuse functions (quadruple zeta for CCSD(T)), on ωB97X-D3(BJ) structures, with a shared spin–orbit shift and, unless the value is vertical, zero-point energy. A member may never have been made. Each ion has the lowest form that any start reached. Other isomers weren't searched for, and may lie lower. The check that follows covers only the members that are marked as within it. On 23 measured adiabatic ionisation energies of transition metals' compounds (small oxides, carbonyls, Cp compounds and three monofluorides), ωB97M-V is off by a mean of 0.22 eV (2.9%), which passes the limit of 5% that was set beforehand, as do its trends."], "members": [{"member": "MoO3", "note": "It's within the check.", "ωB97M-V": 11.0, "PBE0-D3(BJ)": 10.93, "r²SCAN-D4": 10.89, "B2GP-PLYP-D3(BJ)": 11.19, "CCSD(T)": 11.08}, {"member": "MoO2S", "ωB97M-V": 9.51, "PBE0-D3(BJ)": 9.49, "r²SCAN-D4": 9.48, "B2GP-PLYP-D3(BJ)": 9.54, "CCSD(T)": 9.55}, {"member": "MoOS2", "note": "MoOS2⁺ has 1 new S–S contact at a bonding distance (2.00 Å). So this value isn't comparable with an intact ion's. ωB97M-V is 0.56 eV from CCSD(T) for this value, so the main value is unsure. In ωB97M-V, MoOS2⁺ is a mixture of spins (⟨S²⟩ is 1.18, against 0.75 for a pure doublet), and no energy is corrected for that.", "ωB97M-V": 8.13, "PBE0-D3(BJ)": 8.23, "r²SCAN-D4": 8.52, "B2GP-PLYP-D3(BJ)": 9.06, "CCSD(T)": 8.69}, {"member": "MoS3", "note": "MoS3⁺ has 1 new S–S contact at a bonding distance (2.01 Å). So this value isn't comparable with an intact ion's. ωB97M-V is 0.48 eV from CCSD(T) for this value, so the main value is unsure. The double hybrid lies 0.89 eV outside the other functionals' range for this value. Either side may be wrong, as where one determinant describes a species badly. Its own record has more doubts.", "ωB97M-V": 8.31, "PBE0-D3(BJ)": 8.35, "r²SCAN-D4": 8.56, "B2GP-PLYP-D3(BJ)": 9.44, "CCSD(T)": 8.79}], "agreement": {"margin": 0.05, "all methods": {"on_each_member's_sign": {"agree": 4, "disagree": 0}, "on_each_pair's_order": {"agree": 5, "disagree": 0, "too_close_to_tell": 1}}, "PBE0-D3(BJ) against ωB97M-V": {"on_each_member's_sign": {"agree": 4, "disagree": 0}, "on_each_pair's_order": {"agree": 6, "disagree": 0}, "mean_difference": 0.0125, "mean_absolute_difference_as_percent_of_the_mean_size": 0.6, "mean_absolute_difference_in_changes_between_members_as_percent_of_their_mean_size": 5.8}, "r²SCAN-D4 against ωB97M-V": {"on_each_member's_sign": {"agree": 4, "disagree": 0}, "on_each_pair's_order": {"agree": 5, "disagree": 0, "too_close_to_tell": 1}, "mean_difference": 0.125, "mean_absolute_difference_as_percent_of_the_mean_size": 2.1, "mean_absolute_difference_in_changes_between_members_as_percent_of_their_mean_size": 18.1}, "B2GP-PLYP-D3(BJ) against ωB97M-V": {"on_each_member's_sign": {"agree": 4, "disagree": 0}, "on_each_pair's_order": {"agree": 6, "disagree": 0}, "mean_difference": 0.57, "mean_absolute_difference_as_percent_of_the_mean_size": 6.2, "mean_absolute_difference_in_changes_between_members_as_percent_of_their_mean_size": 41.2}, "CCSD(T) against ωB97M-V": {"on_each_member's_sign": {"agree": 4, "disagree": 0}, "on_each_pair's_order": {"agree": 6, "disagree": 0}, "mean_difference": 0.29, "mean_absolute_difference_as_percent_of_the_mean_size": 3.1, "mean_absolute_difference_in_changes_between_members_as_percent_of_their_mean_size": 20.0}}}, {"quantity": "the adiabatic electron affinity, in eV", "methods_and_checks": ["Single points in PySCF, in a triple-zeta basis with diffuse functions (quadruple zeta for CCSD(T)), on ωB97X-D3(BJ) structures, with a shared spin–orbit shift and, unless the value is vertical, zero-point energy. A member may never have been made. Each ion has the lowest form that any start reached. Other isomers weren't searched for, and may lie lower. The check that follows covers only the members that are marked as within it. On 36 measured adiabatic electron affinities of transition metals' compounds (mostly oxides and carbonyls, with only two halides), ωB97M-V is off by a mean of 0.20 eV (9.8%), which passes the limit of 12% that was set beforehand, as do its trends."], "members": [{"member": "MoO3", "note": "It's within the check.", "ωB97M-V": 3.24, "PBE0-D3(BJ)": 3.14, "r²SCAN-D4": 3.04, "B2GP-PLYP-D3(BJ)": 2.91, "CCSD(T)": 3.13}, {"member": "MoO2S", "ωB97M-V": 3.54, "PBE0-D3(BJ)": 3.41, "r²SCAN-D4": 3.29, "B2GP-PLYP-D3(BJ)": 3.12, "CCSD(T)": 3.38}, {"member": "MoOS2", "ωB97M-V": 3.66, "PBE0-D3(BJ)": 3.53, "r²SCAN-D4": 3.44, "B2GP-PLYP-D3(BJ)": 3.17, "CCSD(T)": 3.46}, {"member": "MoS3", "note": "In the reference determinant of B2GP-PLYP-D3(BJ), MoS3⁻ is a mixture of spins (⟨S²⟩ is 0.91, against 0.75 for a pure doublet), which makes B2GP-PLYP-D3(BJ) less sure.", "ωB97M-V": 3.67, "PBE0-D3(BJ)": 3.56, "r²SCAN-D4": 3.5, "B2GP-PLYP-D3(BJ)": 3.1, "CCSD(T)": 3.47}], "agreement": {"margin": 0.05, "all methods": {"on_each_member's_sign": {"agree": 4, "disagree": 0}, "on_each_pair's_order": {"agree": 3, "disagree": 1, "too_close_to_tell": 2}}, "PBE0-D3(BJ) against ωB97M-V": {"on_each_member's_sign": {"agree": 4, "disagree": 0}, "on_each_pair's_order": {"agree": 5, "disagree": 0, "too_close_to_tell": 1}, "mean_difference": -0.118, "mean_absolute_difference_as_percent_of_the_mean_size": 3.3, "mean_absolute_difference_in_changes_between_members_as_percent_of_their_mean_size": 7.8}, "r²SCAN-D4 against ωB97M-V": {"on_each_member's_sign": {"agree": 4, "disagree": 0}, "on_each_pair's_order": {"agree": 5, "disagree": 0, "too_close_to_tell": 1}, "mean_difference": -0.21, "mean_absolute_difference_as_percent_of_the_mean_size": 6.0, "mean_absolute_difference_in_changes_between_members_as_percent_of_their_mean_size": 18.4}, "B2GP-PLYP-D3(BJ) against ωB97M-V": {"on_each_member's_sign": {"agree": 4, "disagree": 0}, "on_each_pair's_order": {"agree": 3, "disagree": 0, "too_close_to_tell": 3}, "mean_difference": -0.453, "mean_absolute_difference_as_percent_of_the_mean_size": 12.8, "mean_absolute_difference_in_changes_between_members_as_percent_of_their_mean_size": 56.0}, "CCSD(T) against ωB97M-V": {"on_each_member's_sign": {"agree": 4, "disagree": 0}, "on_each_pair's_order": {"agree": 5, "disagree": 0, "too_close_to_tell": 1}, "mean_difference": -0.168, "mean_absolute_difference_as_percent_of_the_mean_size": 4.7, "mean_absolute_difference_in_changes_between_members_as_percent_of_their_mean_size": 22.0}}}, {"quantity": "the peak of the total cross section for ionisation by electrons, in Å²", "methods_and_checks": ["The binary-encounter-Bethe (BEB) model, on PySCF's Hartree–Fock orbitals with its threshold moved to DFT's ionisation energy, or on G₀W₀'s levels from ωB97X-D3(BJ). Both have core potentials beyond Ne. On 1 measured peak cross section of a transition metal's compound, BEB on Hartree–Fock's levels is off by 0.30 Å² (2.0%), but that is too few to judge."], "members": [{"member": "MoO3", "BEB on Hartree–Fock's levels": 8.0, "BEB on G₀W₀'s levels": 9.28}, {"member": "MoO2S", "BEB on Hartree–Fock's levels": 10.0, "BEB on G₀W₀'s levels": 11.6}, {"member": "MoOS2", "BEB on Hartree–Fock's levels": 12.6, "BEB on G₀W₀'s levels": 14.4}, {"member": "MoS3", "BEB on Hartree–Fock's levels": 15.5, "BEB on G₀W₀'s levels": 17.6}], "agreement": {"BEB on G₀W₀'s levels against BEB on Hartree–Fock's levels": {"on_each_member's_sign": {"agree": 4, "disagree": 0}, "on_each_pair's_order": {"agree": 6, "disagree": 0}, "mean_difference": 1.7, "mean_absolute_difference_as_percent_of_the_mean_size": 14.7, "mean_absolute_difference_in_changes_between_members_as_percent_of_their_mean_size": 10.6}}}, {"quantity": "the mean static electronic polarisability, in Å³", "methods_and_checks": ["ωB97M-V without its VV10 term, in PySCF, with all electrons in x2c-TZVPPall and diffuse functions. The polarisability is the electronic part alone, from the dipole in small static fields. The check that follows covers only the members that are marked as within it. On 16 measured polarisabilities (of hydrides, halides, three metallocenes and OsO4), ωB97M-V is off by a mean of 0.31 Å³ (3.6%), which passes the limit of 6% that was set beforehand, as do its trends."], "members": [{"member": "MoO3", "ωB97M-V": 6.45}, {"member": "MoO2S", "ωB97M-V": 9.69}, {"member": "MoOS2", "ωB97M-V": 13.0}, {"member": "MoS3", "ωB97M-V": 16.1}]}]}